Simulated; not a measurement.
{"series": "Hf0.5Zr0.5O2 with 1 X on cation sites and 1 W on cation sites, in a cell of 32 formula units, stress-free", "what_changes": "the element X", "about": "These values are gathered from the members' own records, and the series may have further members that aren't given here. A pair of members is compared in the methods that have both. The methods disagree on it if two put it in opposite orders, each by more than any stated margin, and it's otherwise too close to tell if one is within that margin. Signs are counted likewise. A percentage is null where the mean size is within the margin. Agreement between methods doesn't show that they're right.", "quantities": [{"quantity": "the monoclinic (P2₁/c) phase's energy over the polar phase's, in meV per formula unit", "methods_and_checks": ["DFT, from structures that the learned potential PET-MAD proposed. Each semilocal functional has its own relaxations, and any other method is a single point on those of r²SCAN+rVV10. The nearest checks against measurements follow, for r²SCAN+rVV10. The tetragonal phase's energy over the monoclinic's at 0 K, against the heats of that change in hot HfO2 and ZrO2: 28% too high on 2 values (mark 30%); the change is 98% off. This missed our marks. Whether the dopants with which one lab found a high remanent polarisation (Y, La, Sr, Ba, Nd, Sm and Er) favour polar over monoclinic HfO2, at 6.25%, more than those with a low one (Al, Ga, In, Mg, Co and Ni): 42 of 42 pairs go the right way. This met our marks. The order within either group wasn't tested. Which way HfO2's phases move with more Y, Sr, Ba, Mg or Ce, against experiment: 5 of 6 go the right way. This met our marks. The wrong one is Mg's."], "members": [{"member": "Mg", "r²SCAN+rVV10": -36.6, "r²SCAN": -52.5, "PBEsol": -53.5, "LDA": -41.9, "HSE06": -62.2}, {"member": "Ca", "r²SCAN+rVV10": -33.0, "r²SCAN": -48.4, "PBEsol": -50.3, "LDA": -39.0, "HSE06": -57.3}, {"member": "Sr", "r²SCAN+rVV10": -29.2, "r²SCAN": -43.9, "PBEsol": -46.4, "LDA": -35.5, "HSE06": -52.4}, {"member": "Ba", "r²SCAN+rVV10": -26.9, "r²SCAN": -39.8, "PBEsol": -42.8, "LDA": -33.3, "HSE06": -46.9}, {"member": "Zn", "r²SCAN+rVV10": -35.1, "r²SCAN": -50.8, "PBEsol": -52.1, "LDA": -40.6, "HSE06": -60.3}], "agreement": {"margin": 2.0, "all methods": {"on_each_member's_sign": {"agree": 5, "disagree": 0}, "on_each_pair's_order": {"agree": 8, "disagree": 0, "too_close_to_tell": 2}}, "r²SCAN against r²SCAN+rVV10": {"on_each_member's_sign": {"agree": 5, "disagree": 0}, "on_each_pair's_order": {"agree": 9, "disagree": 0, "too_close_to_tell": 1}, "mean_difference": -14.9, "mean_absolute_difference_as_percent_of_the_mean_size": 46.4, "mean_absolute_difference_in_changes_between_members_as_percent_of_their_mean_size": 27.7}, "PBEsol against r²SCAN+rVV10": {"on_each_member's_sign": {"agree": 5, "disagree": 0}, "on_each_pair's_order": {"agree": 8, "disagree": 0, "too_close_to_tell": 2}, "mean_difference": -16.9, "mean_absolute_difference_as_percent_of_the_mean_size": 52.4, "mean_absolute_difference_in_changes_between_members_as_percent_of_their_mean_size": 12.3}, "LDA against r²SCAN+rVV10": {"on_each_member's_sign": {"agree": 5, "disagree": 0}, "on_each_pair's_order": {"agree": 8, "disagree": 0, "too_close_to_tell": 2}, "mean_difference": -5.9, "mean_absolute_difference_as_percent_of_the_mean_size": 18.3, "mean_absolute_difference_in_changes_between_members_as_percent_of_their_mean_size": 11.9}, "HSE06 against r²SCAN+rVV10": {"on_each_member's_sign": {"agree": 5, "disagree": 0}, "on_each_pair's_order": {"agree": 9, "disagree": 0, "too_close_to_tell": 1}, "mean_difference": -23.7, "mean_absolute_difference_as_percent_of_the_mean_size": 73.6, "mean_absolute_difference_in_changes_between_members_as_percent_of_their_mean_size": 52.2}}}, {"quantity": "the tetragonal (P4₂/nmc) phase's energy over the polar phase's, in meV per formula unit", "methods_and_checks": ["DFT, from structures that the learned potential PET-MAD proposed. Each semilocal functional has its own relaxations, and any other method is a single point on those of r²SCAN+rVV10. The nearest checks against measurements follow, for r²SCAN+rVV10. The tetragonal phase's energy over the monoclinic's at 0 K, against the heats of that change in hot HfO2 and ZrO2: 28% too high on 2 values (mark 30%); the change is 98% off. This missed our marks. Whether the dopants with which one lab found a high remanent polarisation (Y, La, Sr, Ba, Nd, Sm and Er) favour polar over monoclinic HfO2, at 6.25%, more than those with a low one (Al, Ga, In, Mg, Co and Ni): 42 of 42 pairs go the right way. This met our marks. The order within either group wasn't tested. Which way HfO2's phases move with more Y, Sr, Ba, Mg or Ce, against experiment: 5 of 6 go the right way. This met our marks. The wrong one is Mg's."], "members": [{"member": "Mg", "note": "Its own record lists a doubt. In r²SCAN, the tetragonal phase relaxed to a structure nearer to the polar phase. In PBEsol, the tetragonal phase relaxed to a structure nearer to the polar phase.", "r²SCAN+rVV10": 40.3, "LDA": 31.0, "HSE06": 37.7}, {"member": "Ca", "note": "Its own record lists a doubt. In r²SCAN, the tetragonal phase distorted past our own limits for counting it as that phase.", "r²SCAN+rVV10": 34.6, "PBEsol": 33.7, "LDA": 24.8, "HSE06": 33.7}, {"member": "Sr", "note": "Its own record lists a doubt. In r²SCAN, the tetragonal phase distorted past our own limits for counting it as that phase.", "r²SCAN+rVV10": 30.8, "PBEsol": 29.9, "LDA": 21.4, "HSE06": 30.2}, {"member": "Ba", "note": "No value, as the tetragonal phase relaxed to a structure nearer to the polar phase."}, {"member": "Zn", "note": "No value, as the tetragonal phase relaxed to a structure nearer to the polar phase."}], "agreement": {"margin": 2.0, "all methods": {"on_each_member's_sign": {"agree": 3, "disagree": 0}, "on_each_pair's_order": {"agree": 3, "disagree": 0}}, "LDA against r²SCAN+rVV10": {"on_each_member's_sign": {"agree": 3, "disagree": 0}, "on_each_pair's_order": {"agree": 3, "disagree": 0}, "mean_difference": -9.5, "mean_absolute_difference_as_percent_of_the_mean_size": 27.0, "mean_absolute_difference_in_changes_between_members_as_percent_of_their_mean_size": 5.3}, "HSE06 against r²SCAN+rVV10": {"on_each_member's_sign": {"agree": 3, "disagree": 0}, "on_each_pair's_order": {"agree": 3, "disagree": 0}, "mean_difference": -1.37, "mean_absolute_difference_as_percent_of_the_mean_size": 3.9, "mean_absolute_difference_in_changes_between_members_as_percent_of_their_mean_size": 21.1}, "PBEsol against r²SCAN+rVV10": {"on_each_member's_sign": {"agree": 2, "disagree": 0}, "on_each_pair's_order": {"agree": 1, "disagree": 0}, "mean_difference": -0.9, "mean_absolute_difference_as_percent_of_the_mean_size": 2.8, "mean_absolute_difference_in_changes_between_members_as_percent_of_their_mean_size": 0.0}}}, {"quantity": "the polar phase's gap, in eV", "methods_and_checks": ["DFT, from structures that the learned potential PET-MAD proposed. Each semilocal functional has its own relaxations, and any other method is a single point on those of r²SCAN+rVV10. The gap counts a defect's level. The nearest checks against measurements follow. The HSE06 gap, against a film of Hf0.5Zr0.5O2: 6% too high on 1 value (mark 10%). This met our marks."], "members": [{"member": "Mg", "r²SCAN+rVV10": 2.81, "r²SCAN": 2.86, "PBEsol": 2.47, "LDA": 2.43, "HSE06": 3.85}, {"member": "Ca", "r²SCAN+rVV10": 2.86, "r²SCAN": 2.9, "PBEsol": 2.51, "LDA": 2.46, "HSE06": 3.9}, {"member": "Sr", "r²SCAN+rVV10": 2.85, "r²SCAN": 2.91, "PBEsol": 2.5, "LDA": 2.45, "HSE06": 3.9}, {"member": "Ba", "r²SCAN+rVV10": 2.65, "r²SCAN": 2.76, "PBEsol": 2.32, "LDA": 2.2, "HSE06": 3.68}, {"member": "Zn", "r²SCAN+rVV10": 2.82, "r²SCAN": 2.87, "PBEsol": 2.48, "LDA": 2.43, "HSE06": 3.88}], "agreement": {"margin": 0.03, "all methods": {"on_each_member's_sign": {"agree": 5, "disagree": 0}, "on_each_pair's_order": {"agree": 4, "disagree": 0, "too_close_to_tell": 6}}, "r²SCAN against r²SCAN+rVV10": {"on_each_member's_sign": {"agree": 5, "disagree": 0}, "on_each_pair's_order": {"agree": 6, "disagree": 0, "too_close_to_tell": 4}, "mean_difference": 0.062, "mean_absolute_difference_as_percent_of_the_mean_size": 2.2, "mean_absolute_difference_in_changes_between_members_as_percent_of_their_mean_size": 32.6}, "PBEsol against r²SCAN+rVV10": {"on_each_member's_sign": {"agree": 5, "disagree": 0}, "on_each_pair's_order": {"agree": 5, "disagree": 0, "too_close_to_tell": 5}, "mean_difference": -0.342, "mean_absolute_difference_as_percent_of_the_mean_size": 12.2, "mean_absolute_difference_in_changes_between_members_as_percent_of_their_mean_size": 10.9}, "LDA against r²SCAN+rVV10": {"on_each_member's_sign": {"agree": 5, "disagree": 0}, "on_each_pair's_order": {"agree": 4, "disagree": 0, "too_close_to_tell": 6}, "mean_difference": -0.404, "mean_absolute_difference_as_percent_of_the_mean_size": 14.4, "mean_absolute_difference_in_changes_between_members_as_percent_of_their_mean_size": 32.6}, "HSE06 against r²SCAN+rVV10": {"on_each_member's_sign": {"agree": 5, "disagree": 0}, "on_each_pair's_order": {"agree": 6, "disagree": 0, "too_close_to_tell": 4}, "mean_difference": 1.04, "mean_absolute_difference_as_percent_of_the_mean_size": 37.3, "mean_absolute_difference_in_changes_between_members_as_percent_of_their_mean_size": 15.2}}}, {"quantity": "the barrier to uniform reversal by the tetragonal structure, in meV per formula unit", "methods_and_checks": ["DFT, from structures that the learned potential PET-MAD proposed. Each semilocal functional has its own relaxations, and any other method is a single point on those of r²SCAN+rVV10. A barrier is its top over the starting state, so it leaves out the larger climb from any lower structure on the way. Barriers have no measured values. The nearest checks against measurements follow, for r²SCAN+rVV10. The steepest slope of a uniform reversal's energy against its polarisation, on the route where it's least, against the coercive fields along c of (111) HfO2 films with Ce, Y or Zr: 7.7 times as large on 5 values (mark 50%). This missed our marks. Films switch by nuclei and moving walls."], "members": [{"member": "Mg", "r²SCAN+rVV10": 54.3, "r²SCAN": 51.2, "PBEsol": 51.7, "LDA": 50.4, "HSE06": 49.6}, {"member": "Ca", "r²SCAN+rVV10": 46.6, "r²SCAN": 47.5, "PBEsol": 46.2, "LDA": 46.9, "HSE06": 40.6}, {"member": "Sr", "note": "Its own record lists a doubt. The free path reaches the same state as the route by the tetragonal structure over a lower top whose rows are also in step, so that band's barrier may be only an upper bound. The rest of the free path needn't be uniform, though.", "r²SCAN": 43.5, "PBEsol": 42.6, "LDA": 44.4, "HSE06": 37.3}, {"member": "Ba", "r²SCAN+rVV10": 46.1, "r²SCAN": 42.6, "PBEsol": 45.6, "LDA": 46.3, "HSE06": 39.0}, {"member": "Zn", "r²SCAN+rVV10": 53.2, "r²SCAN": 50.2, "PBEsol": 50.9, "LDA": 50.0, "HSE06": 48.8}]}, {"quantity": "the barrier to uniform reversal across the cation planes, in meV per formula unit", "methods_and_checks": ["DFT, from structures that the learned potential PET-MAD proposed. Each semilocal functional has its own relaxations, and any other method is a single point on those of r²SCAN+rVV10. A barrier is its top over the starting state, so it leaves out the larger climb from any lower structure on the way. Barriers have no measured values. The nearest checks against measurements follow, for r²SCAN+rVV10. The steepest slope of a uniform reversal's energy against its polarisation, on the route where it's least, against the coercive fields along c of (111) HfO2 films with Ce, Y or Zr: 7.7 times as large on 5 values (mark 50%). This missed our marks. Films switch by nuclei and moving walls."], "members": [{"member": "Mg", "r²SCAN+rVV10": 146.5, "r²SCAN": 159.5, "PBEsol": 149.5, "LDA": 145.6, "HSE06": 177.8}, {"member": "Ca", "r²SCAN+rVV10": 145.9, "r²SCAN": 158.7, "PBEsol": 148.3, "LDA": 144.4, "HSE06": 177.2}, {"member": "Sr", "r²SCAN+rVV10": 141.6, "r²SCAN": 154.4, "PBEsol": 144.0, "LDA": 140.1, "HSE06": 172.9}, {"member": "Ba", "r²SCAN+rVV10": 133.2, "r²SCAN": 145.6, "PBEsol": 134.8, "LDA": 131.1, "HSE06": 163.7}, {"member": "Zn", "r²SCAN+rVV10": 144.2, "r²SCAN": 157.4, "PBEsol": 147.5, "LDA": 143.6, "HSE06": 176.1}], "agreement": {"margin": 2.0, "all methods": {"on_each_member's_sign": {"agree": 5, "disagree": 0}, "on_each_pair's_order": {"agree": 7, "disagree": 0, "too_close_to_tell": 3}}, "r²SCAN against r²SCAN+rVV10": {"on_each_member's_sign": {"agree": 5, "disagree": 0}, "on_each_pair's_order": {"agree": 8, "disagree": 0, "too_close_to_tell": 2}, "mean_difference": 12.8, "mean_absolute_difference_as_percent_of_the_mean_size": 9.0, "mean_absolute_difference_in_changes_between_members_as_percent_of_their_mean_size": 5.8}, "PBEsol against r²SCAN+rVV10": {"on_each_member's_sign": {"agree": 5, "disagree": 0}, "on_each_pair's_order": {"agree": 7, "disagree": 0, "too_close_to_tell": 3}, "mean_difference": 2.54, "mean_absolute_difference_as_percent_of_the_mean_size": 1.8, "mean_absolute_difference_in_changes_between_members_as_percent_of_their_mean_size": 12.9}, "LDA against r²SCAN+rVV10": {"on_each_member's_sign": {"agree": 5, "disagree": 0}, "on_each_pair's_order": {"agree": 7, "disagree": 0, "too_close_to_tell": 3}, "mean_difference": -1.32, "mean_absolute_difference_as_percent_of_the_mean_size": 0.9, "mean_absolute_difference_in_changes_between_members_as_percent_of_their_mean_size": 11.7}, "HSE06 against r²SCAN+rVV10": {"on_each_member's_sign": {"agree": 5, "disagree": 0}, "on_each_pair's_order": {"agree": 7, "disagree": 0, "too_close_to_tell": 3}, "mean_difference": 31.3, "mean_absolute_difference_as_percent_of_the_mean_size": 22.0, "mean_absolute_difference_in_changes_between_members_as_percent_of_their_mean_size": 9.1}}}, {"quantity": "the barrier on the lowest free path found, in meV per formula unit", "methods_and_checks": ["DFT, from structures that the learned potential PET-MAD proposed. Each semilocal functional has its own relaxations, and any other method is a single point on those of r²SCAN+rVV10. A barrier is its top over the starting state, so it leaves out the larger climb from any lower structure on the way. On a free path the rows of atoms needn't reverse in step, so its barrier depends on the cell's size. The main method is r²SCAN+rVV10. The other methods have only the saddle that is highest in the main one. Barriers have no measured values. The nearest checks against measurements follow, for r²SCAN+rVV10. The steepest slope of a uniform reversal's energy against its polarisation, on the route where it's least, against the coercive fields along c of (111) HfO2 films with Ce, Y or Zr: 7.7 times as large on 5 values (mark 50%). This missed our marks. Films switch by nuclei and moving walls."], "members": [{"member": "Mg", "note": "Its own record lists a doubt. In LDA no saddle was found near the free path's top, so it has no value there.", "r²SCAN+rVV10": 40.7, "r²SCAN": 41.1, "PBEsol": 39.7}, {"member": "Ca", "note": "Its own record lists a doubt. In LDA no saddle was found near the free path's top, so it has no value there.", "r²SCAN+rVV10": 34.7, "r²SCAN": 35.5, "PBEsol": 34.5, "HSE06": 33.1}, {"member": "Sr", "note": "Its rows are in step at its top. Its own record lists a doubt. In LDA no saddle was found near the free path's top, so it has no value there.", "r²SCAN+rVV10": 31.1, "r²SCAN": 32.1, "PBEsol": 30.5, "HSE06": 30.1}, {"member": "Ba", "note": "Its own record lists a doubt. In LDA no saddle was found near the free path's top, so it has no value there.", "r²SCAN+rVV10": 31.2, "r²SCAN": 30.5, "PBEsol": 30.0, "HSE06": 29.3}, {"member": "Zn", "note": "Its own record lists a doubt. In LDA no saddle was found near the free path's top, so it has no value there.", "r²SCAN+rVV10": 38.3, "r²SCAN": 38.4, "PBEsol": 38.0, "HSE06": 35.8}]}, {"quantity": "the polarisation that reverses by the tetragonal structure, in μC/cm²", "methods_and_checks": ["DFT, from structures that the learned potential PET-MAD proposed. Each semilocal functional has its own relaxations, and any other method is a single point on those of r²SCAN+rVV10. The nearest checks against measurements follow, for r²SCAN+rVV10. The polarisation by the tetragonal route, against spontaneous ones inferred from Y-doped HfO2 films: 12% off on 3 values (mark 20%). This met our marks. That polarisation, against √3 times the remanent one of (111) HfO2 films with Ce, Y or Zr: 2.1 times as large on 5 values (mark 20%); the changes are 46% off; 2 of 2 go the right way. This missed our marks. A remanent value counts only the part of a film that is polar and switches."], "members": [{"member": "Mg", "r²SCAN+rVV10": 53.2, "r²SCAN": 50.7, "PBEsol": 53.7, "LDA": 56.2}, {"member": "Ca", "r²SCAN+rVV10": 53.1, "r²SCAN": 50.6, "PBEsol": 53.6, "LDA": 56.2}, {"member": "Sr", "r²SCAN+rVV10": 52.6, "r²SCAN": 49.9, "PBEsol": 53.1, "LDA": 55.8}, {"member": "Ba", "r²SCAN+rVV10": 52.3, "r²SCAN": 49.0, "PBEsol": 52.7, "LDA": 55.7}, {"member": "Zn", "r²SCAN+rVV10": 53.1, "r²SCAN": 50.6, "PBEsol": 53.5, "LDA": 56.1}], "agreement": {"margin": 0.3, "all methods": {"on_each_member's_sign": {"agree": 5, "disagree": 0}, "on_each_pair's_order": {"agree": 5, "disagree": 0, "too_close_to_tell": 5}}, "r²SCAN against r²SCAN+rVV10": {"on_each_member's_sign": {"agree": 5, "disagree": 0}, "on_each_pair's_order": {"agree": 6, "disagree": 0, "too_close_to_tell": 4}, "mean_difference": -2.7, "mean_absolute_difference_as_percent_of_the_mean_size": 5.1, "mean_absolute_difference_in_changes_between_members_as_percent_of_their_mean_size": 78.3}, "PBEsol against r²SCAN+rVV10": {"on_each_member's_sign": {"agree": 5, "disagree": 0}, "on_each_pair's_order": {"agree": 6, "disagree": 0, "too_close_to_tell": 4}, "mean_difference": 0.46, "mean_absolute_difference_as_percent_of_the_mean_size": 0.9, "mean_absolute_difference_in_changes_between_members_as_percent_of_their_mean_size": 13.0}, "LDA against r²SCAN+rVV10": {"on_each_member's_sign": {"agree": 5, "disagree": 0}, "on_each_pair's_order": {"agree": 5, "disagree": 0, "too_close_to_tell": 5}, "mean_difference": 3.14, "mean_absolute_difference_as_percent_of_the_mean_size": 5.9, "mean_absolute_difference_in_changes_between_members_as_percent_of_their_mean_size": 43.5}}}, {"quantity": "the polarisation that reverses across the cation planes, in μC/cm²", "methods_and_checks": ["DFT, from structures that the learned potential PET-MAD proposed. Each semilocal functional has its own relaxations, and any other method is a single point on those of r²SCAN+rVV10. The nearest checks against measurements follow, for r²SCAN+rVV10. The polarisation by the tetragonal route, against spontaneous ones inferred from Y-doped HfO2 films: 12% off on 3 values (mark 20%). This met our marks. That polarisation, against √3 times the remanent one of (111) HfO2 films with Ce, Y or Zr: 2.1 times as large on 5 values (mark 20%); the changes are 46% off; 2 of 2 go the right way. This missed our marks. A remanent value counts only the part of a film that is polar and switches."], "members": [{"member": "Mg", "r²SCAN+rVV10": 68.5, "r²SCAN": 70.3, "PBEsol": 68.3, "LDA": 67.7}, {"member": "Ca", "r²SCAN+rVV10": 67.8, "r²SCAN": 69.6, "PBEsol": 67.7, "LDA": 67.1}, {"member": "Sr", "r²SCAN+rVV10": 67.7, "r²SCAN": 69.7, "PBEsol": 67.6, "LDA": 67.0}, {"member": "Ba", "r²SCAN+rVV10": 67.3, "r²SCAN": 69.7, "PBEsol": 67.4, "LDA": 66.5}, {"member": "Zn", "r²SCAN+rVV10": 68.5, "r²SCAN": 70.4, "PBEsol": 68.4, "LDA": 67.9}], "agreement": {"margin": 0.3, "all methods": {"on_each_member's_sign": {"agree": 5, "disagree": 0}, "on_each_pair's_order": {"agree": 6, "disagree": 0, "too_close_to_tell": 4}}, "r²SCAN against r²SCAN+rVV10": {"on_each_member's_sign": {"agree": 5, "disagree": 0}, "on_each_pair's_order": {"agree": 6, "disagree": 0, "too_close_to_tell": 4}, "mean_difference": 1.98, "mean_absolute_difference_as_percent_of_the_mean_size": 2.9, "mean_absolute_difference_in_changes_between_members_as_percent_of_their_mean_size": 43.8}, "PBEsol against r²SCAN+rVV10": {"on_each_member's_sign": {"agree": 5, "disagree": 0}, "on_each_pair's_order": {"agree": 6, "disagree": 0, "too_close_to_tell": 4}, "mean_difference": -0.08, "mean_absolute_difference_as_percent_of_the_mean_size": 0.2, "mean_absolute_difference_in_changes_between_members_as_percent_of_their_mean_size": 18.8}, "LDA against r²SCAN+rVV10": {"on_each_member's_sign": {"agree": 5, "disagree": 0}, "on_each_pair's_order": {"agree": 8, "disagree": 0, "too_close_to_tell": 2}, "mean_difference": -0.72, "mean_absolute_difference_as_percent_of_the_mean_size": 1.1, "mean_absolute_difference_in_changes_between_members_as_percent_of_their_mean_size": 15.6}}}]}